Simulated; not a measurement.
{"formula": "Eu2TeBr2", "space_group": "R-3m", "property": "refractive index and optical absorption", "method": {"name": "r²SCAN+rVV10 by independent particles, moved to HSE06's gap, without excitons, local fields, phonons or spin–orbit coupling", "program": "dft", "known_error": "We have no test on magnets, and in our tests on 54 other crystals with direct gaps over 1.2 eV, it missed the refractive index measured below the gap by 3% on average."}, "notes": ["Spin–orbit coupling, which is left out, may change the gap and this spectrum.", "The onsets share the error of HSE06's gap. In our tests on three rock-salt chalcogenides of divalent europium, HSE06's gap was 1 to 1.5 eV narrower than the measured one, and we have no test on its other compounds.", "Coordinates of k are in the reciprocal axes of the conventional cell.", "The remaining notes are on the crystal's structure and ground state.", "r²SCAN can make the volume of a compound of divalent Eu 5% too small.", "r²SCAN puts europium's filled 4f states too high, so the real gap may be much wider than r²SCAN's.", "The ground state's two gaps alone don't show whether spin–orbit coupling has inverted the bands.", "With spin–orbit coupling a gap in r²SCAN+rVV10 is usually too narrow, unless the bands are inverted, so it needn't be nearer the real one than the gap without.", "r²SCAN+rVV10 can choose the wrong magnetic order, or give one to a crystal that really has none."], "caution": "The crystal's structure or ground state is in some doubt; see the notes after the results.", "values": {"refractive_index_at_long_wavelengths": 2.13, "electronic_permittivity": 4.52, "refractive_index_at_589_nm": 2.37, "refractive_index_at_589_nm_by_polarisation": {"across c": 2.44, "along c": 2.21}, "birefringence_at_long_wavelengths": 0.112, "birefringence_at_589_nm": 0.232, "abbe_number": null, "onset_of_direct_absorption_at_1_per_μm_eV": 2.4, "onset_above_band_gap_eV": 0.28, "onset_of_direct_absorption_at_10_per_μm_eV": 2.46, "direct_absorption_at_589_nm_per_μm": 0, "efficiency_of_an_ideal_solar_cell_0.5_μm_thick_by_direct_absorption_percent": 12.5}, "structure": {"cell": {"a": 4.531, "c": 29.632}, "sites": [["Eu", "6c", 0, 0, 0.3987], ["Te", "3a", 0, 0, 0], ["Br", "6c", 0, 0, 0.2168]], "relaxed_in": "r²SCAN+rVV10", "starting_structure": "a calculated one from the Alexandria database"}, "ground_state": {"method": "r²SCAN+rVV10", "program": "dft", "energy_above_hull_meV_per_atom": 47, "magnetic_order": "ferromagnetic", "kind_of_order_is_decided_in_this_method": false}, "notes_on_the_results": {"notes": ["Every transition is moved up by 1.84 eV, which makes the least direct gap 2.40 eV, as in HSE06. The band gap in HSE06 is 2.12 eV, and without phonons nothing is absorbed between the two.", "The transition across r²SCAN+rVV10's least direct gap, at the zone-boundary point k = (0, 0.5, 1), is weak: its Kane energy 2|p|²/m is 0.31 eV, as a mean over polarisations (0.41 across c and 0.11 along c). That is summed over the 2 transitions within about 0.03 eV of the lowest. The first transition at that point whose mean Kane energy is 1 eV or more lies 2.77 eV higher. But absorption is strong just above that gap, so the transition across the least direct gap doesn't describe the edge.", "The polarisations' onsets lie close together: their spread, from where one reaches 1 per μm to where all do, is 0.01 eV.", "Up to 9 eV, the mean ε₂, smoothed by 0.1 eV, has a peak of 3.1 at 2.6 eV.", "The mean index rises by 0.3416 from 656 to 486 nm, for an Abbe number of 4.0, which doesn't count, since the crystal absorbs at or near those wavelengths.", "Sunlight (AM1.5G) offers 12.2 mA/cm² above the band gap of 2.12 eV, of which a film 500 nm thick on a mirror, with no reflection at its front, absorbs 7.5 by direct transitions. With only the radiative loss of a perfect absorber with that gap, a film's efficiency would be 12.5%. That is as uncertain as the absorption near the edge.", "The shift exceeds the gap that it corrects, so the strength of the absorption near the edge is uncertain. Where that absorption is strong, the index is uncertain too, even at long wavelengths. In a magnet one shift for all transitions is crude, and those within an ion's own shell, which colour many such crystals, are missing. Local fields would lower the index and the absorption most for light polarised perpendicular to its layers. In our tests on four layered semiconductors, that index less the one within the layers was 0.2 to 0.6 too high, so a large birefringence may be half the real one, and a small one many times too small or of the wrong sign. If p, d or f levels of Te form a band edge, spin–orbit coupling mixes them, which can brighten a weak or forbidden transition, though not one that parity forbids. r²SCAN+rVV10 misplaces the f levels of Eu, so the transitions from or to them are unreliable.", "The remaining notes are on the crystal's structure and ground state.", "The magnetic order is undecided, since the lowest states are too close to rank with confidence.", "The gap depends on the order: in r²SCAN+rVV10 and on the same k-points, another state, with opposed spins and no net moment, has a gap that is 0.07 eV wider."]}, "run_times": {"this_property": ["HSE06 single point with band energies (5 atoms, 49 k-points, bands at 3 k-points, spin-polarised): 14 s on 16 vCPUs (AMD EPYC).", "r²SCAN+rVV10 single point with independent-particle optics (5 atoms, 256 k-points, 94 bands, k·p interpolation between the k-points, spin-polarised): 2.5 min on 4 vCPUs (Intel Xeon).", "r²SCAN+rVV10 single point with independent-particle optics (5 atoms, 256 k-points, 1 k-point for the optics, 34 empty bands, spin-polarised): 1.9 min on 4 vCPUs (Intel Xeon).", "Together these used 22 vCPU-minutes."]}}